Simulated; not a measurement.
{"material": "amorphous SiO₂/largely crystalline HfO₂ with an oxide layer of 50% Ca and 50% La, at 3.6×10¹⁴ cations/cm²", "family": "thinner and thicker dipole layers between amorphous silica and largely crystalline hafnia", "design": {"dopant": "Ca", "codopant": "La", "share": 50, "cations": 4}, "added_cations_1e14_per_cm2": {"Ca": 1.81, "La": 1.81}, "method": "Learned potentials made this structure. NEP89 quenched the two films, and PET-MAD relaxed them, and then, with every mass set to 25 u, melted the middle of the stack at 5000 K, held it at 3200 K for 4.5 ps, cooled it to 1400 K in 9 ps and then to 100 K, and relaxed it. r²SCAN at 500 eV (PAW, Γ point, dipole correction) then relaxed it for up to 12 steps, towards 0.12 eV/Å. Atoms tagged 0 stayed where the potentials put them, and those tagged 2 moved as one body. The undoped stacks' and crystalline oxides' values were calculated beforehand in the DFT code, with the same PAW files. A threshold shift is the vacuum step of a blank, which is the same stack with a layer of HfO₂, less this stack's. The blank's layer has as many cations as this one. What HSE06 adds to the blank is taken from a blank with eight. No cell was tested for whether bonds still join the silica to the hafnia.", "check_against_measurements": "At this dose the method failed its check. With La, Al and Y, mean shifts from the blank were 0.165 V off, where predicting no shift gives 0.166, though the three came out in the measured order. From the stack with no layer, which wasn't the check's zero, they were 0.05 V off. The measured values were interpolated or scaled from other doses, and the other elements and quantities are unchecked at this one. No measured shift was compared for Ca. Measured with La alone, in other stacks: −55 mV for each 10¹⁴/cm² (Suarez-Segovia et al., IEEE Electron Device Letters), and −0.35 V from a cap of unknown dose (Sato et al., VLSI Symposium 2008).", "limits": "There is no silicon channel, gate metal or fixed charge, and the layer was put at the interface by hand. The potentials have no explicit long-range electrostatics. PET-MAD's energies favour large dipoles more than r²SCAN's do, so it probably exaggerates differences between layers. The slab's free faces can set its gap. The melt's height is fixed by an assumed volume for each oxide, which the added thickness mostly repeats.", "note": "This is one small glass. Its step scatters from glass to glass by 0.6 to 1.2 V, depending on the layer, so only the mean of many is a prediction. A state's shares are as the DFT code divides it among the atoms, and another division would give other shares.", "zero_of_the_shifts": "The blank only adds HfO₂ to HfO₂, which should shift nothing, yet its vacuum step lies 0.21 ± 0.05 V from that of the stack with no layer, for an unknown cause. So the zero of these shifts is unsure by about that much, and those from the blank were mostly more negative than the measured ones.", "threshold_shift_of_all_cells_V": {"mean": -0.35, "standard_error": 0.078, "cells": 127, "mean_from_the_stack_with_no_layer": -0.136}, "r2SCAN": {"vacuum_step_hafnia_less_silica_eV": -1.392, "slab_gap_eV": 3.74, "highest_filled_state_shares": {"O": 0.95, "Si": 0.0, "Hf": 0.05, "Ca": 0.0, "La": 0.0}, "lowest_empty_state_shares": {"O": 0.44, "Si": 0.0, "Hf": 0.54, "Ca": 0.01, "La": 0.01}, "threshold_shift_V": -0.426, "largest_force_left_eV_per_angstrom": 0.107, "dopants": {"Ca": {"effective_coordination_number": 4.63, "oxygen_bond_angstrom": 2.302, "share_of_its_oxygens_on_Si": 0.4, "share_of_its_oxygens_on_Hf": 0.8}, "La": {"effective_coordination_number": 5.48, "oxygen_bond_angstrom": 2.415, "share_of_its_oxygens_on_Si": 0.45, "share_of_its_oxygens_on_Hf": 0.73}}, "Si_O_Si_bridges": 44, "oxygens_on_one_Si": 8, "O_O_bonds": 0}, "structure_from_the_learned_potentials": {"cell_angstrom": [10.5, 10.5, 28.0], "elements": "O O O Si O O Si Si O O O O O O Si O O Si Si O O O Si O O Si Si Si Si O O O Si Si O O O O O O O O O Si O Si O O O O O O Si Si Si O Si O Si O Si O O Si O Si Si O O O O O O O Hf Hf O O O Hf O O O Hf O Hf Hf O O O O Hf O Hf O O Hf O Hf O Hf O O Hf O Hf O O O O O O Hf O O O O Hf Hf Hf O O O O O Hf O Hf O O O Hf Hf Hf O O Hf O Hf O O O O O O Ca O La O Ca O O La", "tags": "010101000100110001111001111100000010100001110011001100111000000011110011212111122111122221111111211112222122122221112211222111121211211221221121111111111", "positions_angstrom": [[1.491, 1.993, 8.894], [2.564, 4.109, 10.537], [9.067, 2.102, 5.388], [2.43, 9.252, 11.351], [9.126, 8.83, 7.546], [2.368, 6.088, 12.349], [10.117, 4.784, 8.27], [3.852, 3.66, 6.557], [1.049, 8.034, 7.612], [5.293, 8.528, 9.996], [8.272, 7.332, 5.545], [5.706, 0.946, 8.115], [7.437, 2.139, 9.818], [0.187, 10.266, 8.67], [5.2, 6.271, 7.172], [8.322, 10.027, 5.35], [3.523, 3.583, 8.117], [0.659, 0.843, 9.739], [2.264, 4.482, 12.109], [0.654, 4.126, 12.243], [9.284, 8.731, 12.409], [2.605, 4.09, 5.645], [10.39, 8.672, 8.548], [1.349, 10.295, 10.803], [7.68, 7.61, 10.632], [8.53, 2.229, 11.001], [6.661, 8.876, 10.695], [9.92, 4.743, 11.407], [1.323, 4.971, 6.019], [8.034, 4.657, 5.742], [4.728, 7.453, 6.166], [4.507, 6.543, 8.619], [7.152, 0.854, 8.866], [3.943, 8.838, 6.462], [2.811, 8.056, 10.332], [4.949, 4.838, 6.467], [10.247, 4.817, 9.836], [9.481, 3.463, 7.566], [6.614, 1.457, 5.669], [8.233, 0.871, 7.647], [0.058, 4.29, 5.28], [7.349, 10.068, 9.816], [3.192, 3.912, 13.289], [4.019, 7.948, 9.254], [1.112, 4.947, 7.647], [1.286, 8.006, 6.0], [9.968, 1.615, 10.53], [3.841, 1.925, 10.309], [4.82, 10.1, 6.035], [6.773, 6.34, 7.433], [8.667, 3.751, 11.528], [10.188, 7.944, 9.967], [9.26, 3.594, 5.949], [5.319, 1.043, 6.525], [2.831, 2.914, 9.438], [2.01, 8.561, 12.778], [3.608, 1.378, 11.841], [9.29, 6.03, 7.63], [9.034, 8.709, 5.921], [0.013, 8.662, 5.272], [8.076, 6.075, 6.549], [2.578, 8.879, 5.611], [1.52, 6.485, 5.522], [8.101, 0.973, 6.024], [6.456, 9.322, 12.221], [2.592, 7.135, 13.561], [9.185, 7.641, 11.219], [9.581, 6.233, 11.912], [3.565, 8.89, 8.041], [4.25, 2.17, 6.129], [2.13, 1.734, 12.294], [8.095, 1.438, 12.317], [6.903, 5.388, 22.022], [7.497, 4.207, 18.986], [4.191, 5.625, 22.122], [4.534, 8.732, 18.426], [2.853, 8.677, 17.334], [0.284, 10.253, 18.743], [0.204, 5.523, 17.038], [4.307, 1.722, 22.161], [8.215, 0.274, 22.164], [0.649, 3.692, 14.965], [4.948, 3.48, 18.668], [9.361, 8.61, 18.274], [6.77, 10.272, 14.678], [6.972, 7.316, 21.335], [1.408, 3.581, 20.553], [5.269, 7.338, 22.555], [10.488, 3.505, 22.141], [2.688, 0.784, 18.442], [4.121, 7.476, 13.964], [4.335, 3.056, 14.682], [2.238, 10.452, 15.079], [1.593, 10.295, 16.974], [8.272, 1.345, 19.793], [9.788, 3.399, 17.879], [9.565, 9.096, 21.957], [0.162, 7.292, 18.913], [3.848, 5.216, 18.495], [5.478, 4.439, 15.15], [9.654, 1.444, 18.269], [8.031, 8.073, 22.728], [8.318, 6.198, 20.191], [9.181, 5.125, 21.716], [5.698, 1.972, 20.728], [1.104, 3.693, 16.804], [2.721, 2.132, 21.08], [4.901, 5.412, 20.307], [0.264, 8.68, 16.642], [2.336, 5.038, 21.559], [2.985, 0.014, 22.321], [8.49, 9.029, 20.246], [6.393, 3.894, 20.574], [9.604, 0.056, 14.373], [3.324, 9.356, 20.02], [2.24, 3.782, 18.719], [10.264, 6.785, 22.201], [4.18, 8.952, 21.791], [8.064, 10.231, 13.2], [4.181, 1.929, 17.819], [4.638, 3.672, 22.636], [5.499, 0.033, 22.282], [8.026, 3.312, 21.62], [5.424, 8.958, 16.508], [8.304, 7.101, 17.585], [9.07, 5.392, 18.452], [2.494, 6.566, 19.123], [9.392, 1.817, 21.498], [5.037, 6.85, 18.082], [0.213, 0.368, 22.109], [8.414, 10.451, 17.437], [6.575, 0.04, 16.642], [6.835, 0.132, 20.656], [1.541, 6.99, 17.186], [2.989, 5.581, 16.706], [2.884, 7.366, 22.017], [1.694, 0.236, 20.588], [5.274, 1.508, 16.104], [1.3, 6.843, 20.81], [5.805, 8.786, 20.388], [0.325, 1.888, 19.995], [10.484, 5.032, 20.092], [0.842, 8.812, 20.924], [0.533, 1.545, 16.697], [5.563, 0.227, 18.488], [5.11, 6.498, 15.792], [3.081, 2.796, 16.294], [4.437, 9.807, 14.145], [1.663, 7.053, 14.871], [0.201, 8.651, 14.327], [4.658, 1.612, 13.093], [3.72, 10.193, 11.745], [0.625, 1.776, 13.986]]}, "structure_after_r2SCAN": {"cell_angstrom": [10.5, 10.5, 28.0], "elements": "O O O Si O O Si Si O O O O O O Si O O Si Si O O O Si O O Si Si Si Si O O O Si Si O O O O O O O O O Si O Si O O O O O O Si Si Si O Si O Si O Si O O Si O Si Si O O O O O O O Hf Hf O O O Hf O O O Hf O Hf Hf O O O O Hf O Hf O O Hf O Hf O Hf O O Hf O Hf O O O O O O Hf O O O O Hf Hf Hf O O O O O Hf O Hf O O O Hf Hf Hf O O Hf O Hf O O O O O O Ca O La O Ca O O La", "tags": "010101000100110001111001111100000010100001110011001100111000000011110011212111122111122221111111211112222122122221112211222111121211211221221121111111111", "positions_angstrom": [[1.491, 1.993, 8.894], [2.572, 4.107, 10.512], [9.067, 2.102, 5.388], [2.398, 9.252, 11.32], [9.126, 8.83, 7.546], [2.376, 6.074, 12.31], [10.117, 4.784, 8.27], [3.852, 3.66, 6.557], [1.049, 8.034, 7.612], [5.276, 8.533, 10.0], [8.272, 7.332, 5.545], [5.706, 0.946, 8.115], [7.425, 2.158, 9.79], [0.175, 10.272, 8.664], [5.2, 6.271, 7.172], [8.322, 10.027, 5.35], [3.523, 3.583, 8.117], [0.641, 0.855, 9.733], [2.249, 4.466, 12.078], [0.638, 4.127, 12.208], [9.249, 8.743, 12.358], [2.605, 4.09, 5.645], [10.39, 8.672, 8.548], [1.289, 10.277, 10.802], [7.654, 7.594, 10.604], [8.512, 2.276, 10.974], [6.651, 8.873, 10.684], [9.905, 4.759, 11.393], [1.323, 4.971, 6.019], [8.034, 4.657, 5.742], [4.728, 7.453, 6.166], [4.507, 6.543, 8.619], [7.152, 0.854, 8.866], [3.943, 8.838, 6.462], [2.79, 8.053, 10.309], [4.949, 4.838, 6.467], [10.25, 4.826, 9.83], [9.481, 3.463, 7.566], [6.614, 1.457, 5.669], [8.233, 0.871, 7.647], [0.058, 4.29, 5.28], [7.35, 10.067, 9.812], [3.146, 3.884, 13.27], [4.01, 7.944, 9.251], [1.112, 4.947, 7.647], [1.286, 8.006, 6.0], [9.948, 1.651, 10.503], [3.888, 1.923, 10.238], [4.82, 10.1, 6.035], [6.773, 6.34, 7.433], [8.623, 3.803, 11.493], [10.176, 7.932, 9.953], [9.26, 3.594, 5.949], [5.319, 1.043, 6.525], [2.835, 2.909, 9.426], [1.98, 8.549, 12.736], [3.615, 1.381, 11.759], [9.29, 6.03, 7.63], [9.034, 8.709, 5.921], [0.013, 8.662, 5.272], [8.076, 6.075, 6.549], [2.578, 8.879, 5.611], [1.52, 6.485, 5.522], [8.101, 0.973, 6.024], [6.459, 9.33, 12.209], [2.593, 7.14, 13.502], [9.158, 7.638, 11.189], [9.568, 6.245, 11.903], [3.565, 8.89, 8.041], [4.25, 2.17, 6.129], [2.13, 1.785, 12.134], [8.065, 1.488, 12.284], [6.934, 5.441, 21.894], [7.52, 4.266, 18.857], [4.222, 5.678, 21.994], [4.567, 8.784, 18.309], [2.882, 8.722, 17.224], [0.316, 10.297, 18.621], [0.254, 5.564, 16.954], [4.338, 1.775, 22.033], [8.246, 0.326, 22.036], [0.622, 3.74, 14.883], [4.983, 3.532, 18.531], [9.395, 8.66, 18.148], [6.809, 10.341, 14.623], [7.003, 7.368, 21.208], [1.44, 3.634, 20.425], [5.3, 7.391, 22.427], [10.52, 3.558, 22.013], [2.708, 0.832, 18.333], [4.119, 7.492, 13.886], [4.403, 3.079, 14.593], [2.322, 10.523, 14.989], [1.627, 10.326, 16.863], [8.305, 1.396, 19.672], [9.795, 3.444, 17.764], [9.596, 9.148, 21.829], [0.184, 7.346, 18.801], [3.892, 5.275, 18.37], [5.534, 4.479, 15.013], [9.687, 1.491, 18.151], [8.062, 8.126, 22.6], [8.349, 6.251, 20.063], [9.212, 5.178, 21.588], [5.729, 2.024, 20.6], [1.118, 3.731, 16.701], [2.752, 2.184, 20.952], [4.932, 5.465, 20.179], [0.298, 8.728, 16.529], [2.368, 5.09, 21.431], [3.016, 0.067, 22.193], [8.521, 9.081, 20.119], [6.424, 3.946, 20.446], [9.666, 0.083, 14.259], [3.342, 9.401, 19.895], [2.289, 3.825, 18.593], [10.295, 6.838, 22.074], [4.211, 9.004, 21.663], [8.083, 10.279, 13.148], [4.178, 1.997, 17.704], [4.669, 3.725, 22.508], [5.53, 0.085, 22.154], [8.057, 3.365, 21.492], [5.448, 9.034, 16.402], [8.356, 7.153, 17.427], [9.099, 5.444, 18.327], [2.523, 6.601, 18.997], [9.423, 1.87, 21.37], [5.083, 6.915, 17.964], [0.244, 0.42, 21.981], [8.444, 10.505, 17.32], [6.593, 0.123, 16.568], [6.866, 0.185, 20.528], [1.587, 7.028, 17.063], [3.066, 5.656, 16.579], [2.915, 7.418, 21.889], [1.725, 0.288, 20.46], [5.295, 1.574, 16.002], [1.332, 6.895, 20.682], [5.836, 8.839, 20.26], [0.356, 1.946, 19.862], [10.512, 5.077, 19.962], [0.874, 8.864, 20.796], [0.574, 1.589, 16.586], [5.583, 0.286, 18.394], [5.222, 6.539, 15.671], [3.105, 2.853, 16.173], [4.483, 9.823, 14.076], [1.66, 7.07, 14.808], [0.157, 8.621, 14.248], [4.661, 1.619, 13.003], [3.688, 10.195, 11.69], [0.712, 1.806, 13.926]]}, "run_times": ["melt and quench of 2 cells with the learned potential PET-MAD, 64 runs (153 atoms): 2,078 to 5,791 s each on 4 vCPUs (AMD EPYC, Intel Xeon).", "r²SCAN relaxation, 127 runs (153 atoms): 92 to 796 s each on 16 vCPUs (AMD EPYC, Intel Xeon).", "HSE06 single point, 4 runs (153 atoms): 467 to 1,190 s each on 16 vCPUs (AMD EPYC, Intel Xeon)."]}